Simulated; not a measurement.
{"formula": "GaPSe4", "space_group": "C2/c", "property": "relaxed structure and formation energy", "method": {"name": "r²SCAN+rVV10", "program": "dft", "known_error": "On crystals of molecules or chains in our tests, it missed measured formation enthalpies by 0.07 eV per atom and volumes by 3% on average. Its competing phases and elements may have used any of our builds. Put on one zero, their energies agreed within 0.13 meV per atom in nine of ten, but about one magnetic run in fifty ended in another state."}, "notes": ["The hull is built from a list of measured and predicted phases of these elements, in the same method. Most of those were relaxed by a learned potential and then loosely by DFT, which in a few left the potential's cell as it was.", "A label such as Se1 counts that element's sites, in the structure's order.", "Through its 4 Se, Ga shares edges with 2 P. Through its 4 Se, P shares edges with 2 Ga.", "The gap in r²SCAN+rVV10 is typically 20 to 30% too narrow, by our tests."], "structure": {"cell": {"a": 11.02, "b": 6.049, "c": 11.066, "beta": 114.91}, "sites": [["Ga", "4e", 0, 0.0684, 0.25], ["P", "4e", 0, 0.5678, 0.25], ["Se", "8f", 0.0463, 0.2049, 0.9222], ["Se", "8f", 0.1731, 0.3423, 0.2954]], "relaxed_in": "r²SCAN+rVV10", "before_relaxation": {"source": "a calculated one from the Open Quantum Materials Database", "space_group": "P-1", "cell": {"a": 6.145, "b": 6.721, "c": 11.463, "alpha": 79.95, "beta": 74.82, "gamma": 63.78}, "sites": [["Ga", "2i", 0.1185, 0.2451, 0.2496], ["P", "2i", 0.3813, 0.7548, 0.7504], ["Se", "2i", 0.1091, 0.6891, 0.9086], ["Se", "2i", 0.2004, 0.8197, 0.592], ["Se", "2i", 0.2417, 0.5291, 0.2785], ["Se", "2i", 0.4559, 0.039, 0.7789]]}}, "values": {"formation_energy_eV_per_atom": -0.311, "energy_above_hull_meV_per_atom": 36, "cohesive_energy_eV_per_atom": 3.21, "band_gap_eV": 1.4, "gap_is_direct": false, "least_direct_gap_eV": 1.48, "density_g_per_cm3": 4.14, "volume_Å3_per_atom": 27.88, "magnetic_order": "none", "dimensions_of_bonding": 1, "is_polar": false, "nearest_neighbours_Å": {"P–Se": 2.22, "Ga–Se": 2.41}, "neighbours": {"Ga": "4 Se at 2.41 Å [GaSe₄ tetrahedron, angles 93 to 121°]", "P": "4 Se (2 at 2.22 and 2 at 2.23 Å)", "Se1": "1 P at 2.23 Å and 1 Ga at 2.41 Å (P–Se–Ga 81°)", "Se2": "1 P at 2.22 Å and 1 Ga at 2.41 Å (P–Se–Ga 81°)"}, "lowest_mixture_of_other_formulas": [{"formula": "Ga2Se3", "space_group": "Cc", "share_of_atoms": 0.417, "formation_energy_eV_per_atom": -0.694, "structure_is_from": "the Materials Project"}, {"formula": "P2Se7", "space_group": "P-1", "share_of_atoms": 0.375, "formation_energy_eV_per_atom": -0.041, "structure_is_by_analogy": true}, {"formula": "P2Se3", "space_group": "P2_1/c", "share_of_atoms": 0.208, "formation_energy_eV_per_atom": -0.069, "structure_is_by_analogy": true}], "energy_above_that_mixture_meV_per_atom": 8}, "notes_on_the_results": {"notes": ["DFT reaches this structure both by itself and after a learned potential has taken the relaxation's first steps. No distortion of lower symmetry was looked for, except any that an order of spins or orbitals brings, so the crystal may be unstable against one.", "The crystal's relaxation began in space group P-1 with 12 atoms in the primitive cell, and ended within 0.03 Å of the higher symmetry of space group C2/c.", "The strongest bonds, judged by their lengths, form chains, and the shortest contact between those is Se–Se at 3.41 Å.", "The formation energy is relative to α-Ga, black P (measured enthalpies usually start from red P or else from white P, which lies higher) and trigonal Se.", "The crystal lies 36 meV per atom above another structure of this formula, one built by analogy with a form of GaPS₄, in space group P2_1/c. That structure has a formation energy of −0.347 eV per atom and 26.4 Å³ per atom, and is listed with 24 atoms in its primitive cell. On its own mesh of k-points, that structure's gap is 1.6 eV in r²SCAN+rVV10.", "No moments survive from a start with parallel spins.", "The band gap is indirect, from a point near k = (0.67, 0, −0.3) to the zone-boundary point k = (1, 0, 0). The least direct gap lies at the zone-boundary point k = (1, 0, 0). Here k is in the reciprocal axes of the conventional cell."]}, "run_times": {"relaxation_and_ground_state": ["The learned potential PET-MAD, first guess at the structure, which DFT may not use (12 atoms): 16 s on 4 vCPUs (AMD EPYC).", "r²SCAN+rVV10 single point, 2 runs (12 atoms, spin-polarised): 6 s (32 k-points) and 7 s (24 k-points) on 16 vCPUs (AMD EPYC).", "r²SCAN+rVV10 relaxation, 5 runs (12 atoms): from 7 s (18 k-points, 6 steps) to 13 s (32 k-points, 11 steps) on 16 vCPUs (AMD EPYC), summing to 47 s.", "r²SCAN+rVV10 single point with band energies, 2 runs (12 atoms, 32 k-points): 6 s (bands at 22 k-points) and 12 s (bands at 112 k-points) on 16 vCPUs (AMD EPYC).", "Together these used 22 vCPU-minutes."]}}